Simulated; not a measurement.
{"formula": "YP5O14", "space_group": "Pnma", "property": "Bader charges", "method": {"name": "r²SCAN, with Bader's analysis of the density", "program": "our DFT code", "known_error": "In our tests on over 100 crystals, our DFT code's and VASP's mean charges of an element differed by 0.01 e in the median, and by about 0.3 e at most, in perchlorates, where our DFT code's match a calculation with all the electrons."}, "notes": ["Sites are numbered by element in the order of the structure's list, and are given only where an element's atoms differ by 0.05 e or more.", "A Bader charge is not an oxidation state: in a salt it's usually smaller, and in an alloy it also counts how the atoms share the space.", "Our own script averages the atoms' charges, and gives any maximum of the density on a bond between two like atoms of a non-metal or metalloid to those atoms.", "The remaining notes are on the crystal's structure and ground state.", "The gap in r²SCAN is typically 20 to 30% too narrow, by our tests."], "structure": {"cell": {"a": 8.724, "b": 12.747, "c": 8.983}, "sites": [["Y", "4c", 0.0192, 0.25, 0.0573], ["P", "4c", 0.4285, 0.25, 0.0068], ["P", "8d", 0.009, 0.5824, 0.2978], ["P", "8d", 0.2431, 0.5679, 0.7731], ["O", "4c", 0.2721, 0.25, 0.9422], ["O", "4c", 0.4607, 0.25, 0.1676], ["O", "8d", 0.0069, 0.6358, 0.1537], ["O", "8d", 0.0257, 0.1533, 0.5643], ["O", "8d", 0.1124, 0.5063, 0.6803], ["O", "8d", 0.1568, 0.1171, 0.1602], ["O", "8d", 0.1652, 0.5301, 0.3441], ["O", "8d", 0.1738, 0.6276, 0.8965]], "relaxed_in": "r²SCAN", "starting_structure": "a measured one from the Crystallography Open Database"}, "values": {"mean_charges_e": {"Y": 2.45, "P": 3.88, "O": -1.56}, "charges_of_unlike_sites_e": {"O1": -1.54, "O2": -1.54, "O3": -1.53, "O4": -1.59, "O5": -1.6, "O6": -1.54, "O7": -1.6, "O8": -1.53}, "mean_basin_volumes_Å3": {"Y": 12.3, "P": 2.9, "O": 15.7}}, "ground_state": {"method": "r²SCAN", "program": "our DFT code", "energy_above_hull_meV_per_atom": 0, "magnetic_order": "none"}, "run_times": {"this_property": ["Our DFT code, r²SCAN single point with Bader charges (80 atoms, 36 k-points): 78 s on 16 vCPUs (Intel Xeon)."]}}